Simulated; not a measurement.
{"formula": "PdRhF6", "space_group": "P2_1/c", "property": "altermagnetism and spin splitting", "method": {"name": "r²SCAN", "program": "dft", "known_error": "Its classing of a given order agreed with a second analysis for all 137 antiferromagnets in our tests, and r²SCAN overstated the largest splitting by 40% in the one metal that we set against photoemission (Yang et al., arXiv:2405.12575)."}, "notes": ["The remaining notes are on the crystal's structure and ground state.", "r²SCAN can choose the wrong magnetic order, or give one to a crystal that really has none."], "caution": "The crystal's structure or ground state is in some doubt; see the notes after the results.", "structure": {"cell": {"a": 4.931, "b": 5.336, "c": 9.026, "beta": 122.28}, "sites": [["Pd", "2a", 0, 0, 0], ["Rh", "2d", 0.5, 0, 0.5], ["F", "4e", 0.0988, 0.1765, 0.4271], ["F", "4e", 0.2634, 0.6838, 0.4243], ["F", "4e", 0.4136, 0.0509, 0.2642]], "relaxed_in": "r²SCAN", "starting_structure": "a calculated one from the Alexandria database"}, "values": {"is_altermagnet": true, "largest_spin_moment_within_a_sphere_μB": 0.72, "wave_type": "d", "mean_splitting_in_the_top_1_eV_of_filled_states_eV": 0.024, "mean_splitting_in_the_bottom_1_eV_of_empty_states_eV": 0.014, "largest_splitting_in_those_filled_states_eV": 0.194, "is_clearly_below_other_sorts_of_order": true, "best_other_order_less_best_altermagnet_meV_per_magnetic_atom": 2.3}, "ground_state": {"method": "r²SCAN", "program": "dft", "energy_above_hull_meV_per_atom": 25, "magnetic_order": "antiferromagnetic"}, "notes_on_the_results": {"notes": ["In the calculated order, spins are parallel out to 4.93 Å, and opposed in all of the Pd–Pd pairs at 5.24 Å and in all at 5.29 Å. The real crystal's pattern can be another.", "It is an altermagnet, of d-wave type. No translation or inversion takes one spin's atoms to the other's, but a twofold screw rotation does. So the two spins' bands are split, with a sign that changes across two surfaces through Γ. Of the orders that were searched, the best that isn't an altermagnet lies 2.3 meV per Pd higher. That compares the best order of each sort on the structure and k-points of the search's rougher runs, and so leaves out what each gains by relaxing. An order that alternates from cell to cell is no altermagnet. For each of the 7 distinct ways to double the cell, the one that is most like this order was also run, with no atom moved from this order's own relaxed structure. The lowest of those, which alternates across the (1 1 −1) planes, lies 2.4 meV per Pd higher. The energy that is given for the best other order counts the lowest of the doubled cells too.", "The splittings leave out spin–orbit coupling, and are between each band and the same band of the other spin at its k-point. A mean splitting is over a mesh of 1,009 k-points that is skewed to keep off the planes where symmetry allows no splitting. The largest splitting found in the top 1 eV of the filled states is 0.19 eV, between −0.83 and −0.64 eV from the valence top, at a point near k = (0.23, 0.26, −0.17). Bands are paired in order of energy, which understates a splitting where they cross. Here k is in the reciprocal axes of the conventional cell.", "The remaining notes are on the crystal's structure and ground state.", "Another structure of this formula, one built by analogy with a form of NiRhF₆, in space group R-3, lies 10 meV per atom below the crystal.", "Without a U, the gap in r²SCAN of a compound with moments on an open d shell can be several times too narrow."]}, "run_times": {"this_property": ["r²SCAN single point with band energies (16 atoms, 200 k-points, bands at 504 k-points, spin-polarised): 35 s on 16 vCPUs (AMD EPYC).", "r²SCAN single point, 8 runs (spin-polarised): from 11 s (16 atoms, 96 k-points) to 21 s (32 atoms, 48 k-points) on 16 vCPUs (AMD EPYC), summing to 2.5 min.", "Together these used 50 vCPU-minutes."]}}